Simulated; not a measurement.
{"formula": "EuTe", "space_group": "Fm-3m", "property": "a calculation that gave no result", "of": "the electronic and static permittivities, Born charges and optical vibrations at Γ", "method": {"name": "the dielectric response, starting from the crystal as relaxed in B3LYP", "program": "our DFT code", "in_general": "Perturbation theory gives the electronic permittivity and Born charges, without dispersion corrections. Where it can't take the ground state's functional, the crystal is relaxed in another. Harmonic vibrations give the ions' part. Against measurements, r²SCAN's electronic permittivity was typically 5% off (HSE06's 2%), at worst 31% high or 66% low, and the top frequency 3%. Across 120 crystals, r²SCAN's static permittivity was typically 4% off below 20, and 21% above. Our DFT code gives the electrons' response and force constants. A repeat uses VASP. Our own scripts take slopes where VASP gives only forces or Berry phases, impose symmetry and sum rules, find the modes, and apply Gonze and Lee's formulas."}, "notes": ["Its times may leave out other runs that it had begun."], "structure": {"cell": {"a": 6.737}, "sites": [["Eu", "4a", 0, 0, 0], ["Te", "4b", 0.5, 0.5, 0.5]], "relaxed_in": "B3LYP", "starting_structure": "a measured one from the Crystallography Open Database"}, "notes_on_the_results": {"notes": ["It was stopped before it finished."]}, "run_times": {"this_calculation": ["Our DFT code, B3LYP DFPT Γ-point phonons with their ground state (4 atoms, 64 k-points, spin-polarised): 13 min on 16 vCPUs (AMD EPYC).", "Our DFT code, B3LYP single point (4 atoms, 64 k-points, spin-polarised): 73 s on 16 vCPUs (AMD EPYC).", "Our DFT code, B3LYP DFPT permittivity and Born charges with their ground state (4 atoms, 64 k-points, spin-polarised): 4.6 min on 16 vCPUs (AMD EPYC).", "Our DFT code, B3LYP DFPT permittivity and Born charges with their ground state, unfinished (4 atoms, 256 k-points, spin-polarised): 5.0 h on 16 vCPUs (AMD EPYC).", "Together these used 85 vCPU-hours."]}}